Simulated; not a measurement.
{"formula": "Sr2NiRh", "space_group": "R3m", "property": "relaxed structure and formation energy", "method": {"name": "r²SCAN+rVV10", "program": "dft", "known_error": "On layered crystals in our tests, it missed measured formation enthalpies by 0.08 eV per atom and volumes by 1.9% on average. Its competing phases and elements may have used one too. Put on one zero, their energies agreed within 0.13 meV per atom in nine of ten, but about one magnetic run in fifty ended in another state."}, "notes": ["A learned potential took the relaxation's first steps, and DFT finished it. No distortion of lower symmetry was looked for, except any that an order of spins or orbitals brings, so the crystal may be unstable against one.", "The hull is built from a list of measured and predicted phases of these elements, in the same method. Most of those were relaxed by a learned potential and then loosely by DFT, which in a few left the potential's cell as it was.", "In our tests the cohesive energies of 22 transition metals missed by 0.4 eV per atom on average, and a compound carries its elements' errors in proportion.", "The states at the Fermi level are averaged over about 0.1 eV.", "A label such as Sr1 counts that element's sites, in the structure's order.", "Our list of phases has no other structure of this formula, so none was compared."], "caution": "Some of these results are doubtful; see the notes after them.", "structure": {"cell": {"a": 4.166, "c": 24.036}, "sites": [["Sr", "3a", 0, 0, 0], ["Sr", "3a", 0, 0, 0.1645], ["Ni", "3a", 0, 0, 0.4154], ["Rh", "3a", 0, 0, 0.7491]], "relaxed_in": "r²SCAN+rVV10", "before_relaxation": {"source": "a calculated one from the Alexandria database", "space_group": "R3m", "cell": {"a": 4.247, "c": 23.946}, "sites": [["Sr", "3a", 0, 0, 0], ["Sr", "3a", 0, 0, 0.1633], ["Ni", "3a", 0, 0, 0.4149], ["Rh", "3a", 0, 0, 0.7485]]}}, "values": {"formation_energy_eV_per_atom": -0.148, "energy_above_hull_meV_per_atom": 0, "cohesive_energy_eV_per_atom": 3.8, "band_gap_eV": 0.0, "states_at_fermi_level_per_eV_per_atom": 1.13, "unenhanced_sommerfeld_coefficient_mJ_per_K2_per_mol_of_atoms": 2.66, "density_g_per_cm3": 4.65, "volume_Å3_per_atom": 30.1, "magnetic_order": "antiferromagnetic", "kind_of_order_is_decided_in_this_method": false, "net_moment_μB_per_formula_unit": 0.0, "dimensions_of_bonding": 2, "is_polar": true, "nearest_neighbours_Å": {"Ni–Rh": 2.41, "Sr–Ni": 3.11, "Sr–Rh": 3.11}, "neighbours": {"Sr1": "3 Ni at 3.11 Å and 3 Rh at 3.12 Å", "Sr2": "3 Rh at 3.11 Å and 3 Ni at 3.12 Å", "Ni": "3 Rh at 2.41 Å and 6 Sr (3 at 3.11 and 3 at 3.12 Å)", "Rh": "3 Ni at 2.41 Å and 6 Sr (3 at 3.11 and 3 at 3.12 Å)"}, "shortest_distances_of_other_pairs_Å": {"Sr–Sr": 3.95}, "lowest_mixture_of_other_formulas": [{"formula": "Sr5Rh2", "space_group": "C2/c", "share_of_atoms": 0.636, "formation_energy_eV_per_atom": -0.172, "structure_is_from": "Alexandria"}, {"formula": "Ni", "share_of_atoms": 0.227}, {"formula": "Sr2NiRh3", "space_group": "R-3m", "share_of_atoms": 0.136, "formation_energy_eV_per_atom": -0.205, "structure_is_from": "Alexandria"}], "energy_above_that_mixture_meV_per_atom": -11}, "notes_on_the_results": {"notes": ["The strongest bonds, judged by their lengths, form layers, and the shortest contact between those is Sr–Sr at 4.72 Å.", "The formation energy is relative to fcc Sr (ferromagnetic in r²SCAN+rVV10, unlike the real metal; the moments lower it by about 8 meV per atom), ferromagnetic fcc Ni and fcc Rh.", "The relaxed crystal is itself among the listed phases, one from Alexandria.", "The magnetic order is undecided, since the lowest states are too close to rank with confidence. DFT often gives a metal weak moments that the real one lacks, so this one's may not be real."]}, "run_times": {"relaxation_and_ground_state": ["The learned potential PET-OMat, first guess at the structure, which DFT may not use (4 atoms): 8 s on 4 vCPUs (AMD EPYC).", "r²SCAN+rVV10 single point, 6 runs: from 12 s (4 atoms, 400 k-points, light settings) to 53 s (8 atoms, 200 k-points, spin-polarised, light settings) on 4 vCPUs, summing to 2.8 min.", "r²SCAN+rVV10 relaxation, 3 runs (4 atoms): from 60 s (392 k-points, spin-polarised, 6 steps) to 6.7 min (2,048 k-points, spin-polarised, 5 steps) on 4 vCPUs, summing to 9.7 min.", "r²SCAN+rVV10 relaxation (8 atoms, 1,024 k-points, spin-polarised, 4 steps): 5 s on one H100 GPU.", "r²SCAN+rVV10 single point with band energies (8 atoms, 1,024 k-points, bands at 111 k-points, spin-polarised): 3.7 min on 4 vCPUs (Intel Xeon Platinum 8375C).", "Together these used 65 vCPU-minutes and 5 s of an H100."]}}